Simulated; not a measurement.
{"formula": "CsRbCoI4", "space_group": "P2_1/m", "property": "magnetic ground state among collinear orders", "method": {"name": "r²SCAN+U+rVV10 (U = 2.3 eV on Co)", "program": "dft", "known_error": "On oxides and halides with a U in our tests, it told rightly whether a magnet has a net moment or is an antiferromagnet in 158 of 184, missed measured ordered moments by 0.3 μB on average, and gave an order to 10 of 11 that really have none. Its competing phases and elements may have used any of our builds. Put on one zero, their energies agreed within 0.13 meV per atom in nine of ten, but about one magnetic run in fifty ended in another state."}, "notes": ["The moments are spins alone, and a site's is that within a sphere whose radius is about 0.4 of its atom's shortest bond.", "A label such as I1 counts that element's sites, in the structure's order.", "The values with spin–orbit coupling rest on a further run, with no atom moved and the spins started along c. All the others leave it out.", "In our tests on five chlorides and bromides, the gap in r²SCAN with a U was up to 1.5 eV too narrow.", "With spin–orbit coupling a gap in r²SCAN+U+rVV10 is usually too narrow, so it needn't be nearer the real one than the gap without."], "caution": "Some of these results are doubtful; see the notes after them.", "values": {"magnetic_order": "antiferromagnetic", "kind_of_order_is_decided_in_this_method": true, "net_moment_μB_per_formula_unit": 0.0, "site_moments_μB": {"Co": [2.58, -2.58], "I1": [0.03, -0.03], "I2": [0.03, -0.03], "I3": [0.04, -0.04]}, "with_spin_orbit": {"sizes_of_spin_moments_μB": {"Co": 2.57}}, "without_it_on_the_same_k_points": {"sizes_of_spin_moments_μB": {"Co": 2.58}}, "list_of_orders": [{"order": "the ground state's order (spins opposed in half of the Co–Co pairs at 6.68 Å, half at 7.06 Å, half at 7.37 Å and all at 7.40 Å)", "energy_meV_per_magnetic_atom": -3.0}, {"order": "spins opposed in half of the Co–Co pairs at 6.68 Å, half at 7.06 Å, half at 7.37 Å and none at 7.40 Å", "energy_meV_per_magnetic_atom": -2.9}, {"order": "spins opposed in none of the Co–Co pairs at 6.68 Å, all at 7.06 Å, all at 7.37 Å and all at 7.40 Å", "energy_meV_per_magnetic_atom": -1.6}, {"order": "spins opposed in all of the Co–Co pairs at 6.68 Å, all at 7.06 Å, all at 7.37 Å and none at 7.40 Å", "energy_meV_per_magnetic_atom": -1.5}, {"order": "parallel spins", "energy_meV_per_magnetic_atom": 0}]}, "structure": {"cell": {"a": 7.403, "b": 8.094, "c": 10.864, "beta": 111.21}, "sites": [["Cs", "2e", 0.1846, 0.25, 0.4071], ["Rb", "2e", 0.3046, 0.25, 0.9659], ["Co", "2e", 0.6796, 0.25, 0.7851], ["I", "2e", 0.8604, 0.25, 0.0422], ["I", "2e", 0.9046, 0.25, 0.649], ["I", "4f", 0.4564, -0.0082, 0.725]], "relaxed_in": "r²SCAN+U+rVV10 (U = 2.3 eV on Co)", "starting_structure": "a calculated one from the Alexandria database"}, "ground_state": {"method": "r²SCAN+U+rVV10", "program": "dft", "energy_above_hull_meV_per_atom": 0}, "notes_on_the_results": {"notes": ["By their coarse meshes of k-points, the list's energies can be several meV off.", "Spins are opposed in half of the Co–Co pairs at 6.68 Å and in half at 7.06 Å. The spins form (111) layers 1.8 to 2.4 Å apart, two up and two down. With its spins parallel, the net moment is 3.00 μB per formula unit, which counts the spin outside the spheres too.", "This is the lowest state found from 11 collinear starts. The list's distances and energies, per Co, are from rougher runs with fewer k-points, on the structure relaxed from parallel spins. With the full k-points, and relaxed only where that promised a gain, this state lies 3.0 meV per Co below parallel spins. Relaxing this order promised next to no gain, so its structure is the one to which the parallel start relaxed. The list leaves out further states, from −1.1 up.", "The electrons with a U may settle in several states, and this is the lowest that a search found in this cell.", "The ground state's band edges weren't searched for again with spin–orbit coupling, so its gap with that may be too wide."]}}